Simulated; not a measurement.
{"step": "Al(CH3CH(CH2)CH3)2* + ZrCp2Cl2* → Al(CH3CH(CH2)CH3)2Cl* + ZrCp2Cl*", "abbreviations": {"CH3CH(CH2)CH3": "isobutyl, C4H9", "Cp": "cyclopentadienyl, C5H5"}, "face": "D0₂₃-ZrAl₃(110)", "about": "Part of a network of reactions for the thermal atomic layer deposition of ZrAl3 on itself. The slab was cut from the crystal at rev-vdW-DF2's lattice (a = 4.007, c = 17.296 Å), and is 8.6 Å thick, with its lowest 57% of atoms held and Al outermost. In rev-vdW-DF2 it had the lowest surface energy of 26 endings of 5 low-index faces that aren't polar, each in its smallest cell, at chemical potentials midway between those of the film's equilibria with its two neighbouring solids. In rev-vdW-DF2's tests of this slab with Cl, CO and an adatom, a finer k-mesh than the energies' moved an energy of adsorption by up to 0.03 eV (1.9%), a wider cell (where the site was the same) by 0.01 eV (0.7%), and more held layers by 0.05 eV (3.6%), where the percentages are of those energies' mean size. The film is taken to be this form of the crystal, though it may grow in another, or be amorphous.", "method": "Plane-wave PAW DFT in our DFT code. rev-vdW-DF2 made the structures and vibrations, from starts that learned potentials proposed, and r²SCAN+rVV10, optB88-vdW and RPBE are single points on those structures. optB88-vdW is close kin to rev-vdW-DF2, so their agreement shows little, and RPBE has no dispersion, so it binds large fragments too weakly. A star marks what is adsorbed. Each fragment is alone in its cell on a clean face, where a film that grows is crowded and rough. Energies are electronic, with no zero-point energy unless they say so. The slab is Al110Zr30, with its lowest 80 atoms held, in a cell of 2.45 nm² by 27.5 Å, with a dipole correction. Its k-mesh is 2×2 shifted for structures and 2×2 shifted for energies, which are extrapolated from a Gaussian smearing of 0.2 eV. Each energy had a search for lower electronic states. rev-vdW-DF2's also tested for a magnet, and the other methods have spin only where it found one. Wavenumbers are with the slab held still, so by the reduced mass the stretch of a bond to one of its atoms is too low, by up to about half where that atom is much the lighter. Reactants and products are each at their lowest found, and apart, from runs that aren't among those timed here. For a metal complex that any cycle doses, a whole silane, H2, O2, O3 and N2O, that is only among the forms in which it lands from the gas. Atoms count as bonded within 1.22 times the sum of their covalent radii plus 0.1 Å, and hollows of different stacking aren't told apart.", "search": "The learned potential PET-MAD began 18 scans and 40 guesses with the bonds half made, and refined the lowest, which it also tried at 24 other places. Another learned potential climbed from 32 copies of the lowest tops. DFT tried 4 of the lowest paths, and a lower one may exist. Moves between sites and conformers are taken to be faster than the step. One calculator jumped between all these structures, which is the likely cause of any warning on its trajectory's energy.", "known_errors": ["Against 15 barriers of small molecules on Ru, Rh, Ir and NiAl, derived from measurements (three are those of functionals that match molecular beams, one of them RPBE), the mean absolute error was 0.41 eV (46% of the mean size) in rev-vdW-DF2, 0.50 (55%) in r²SCAN+rVV10, 0.35 (39%) in optB88-vdW and 0.16 (18%) in RPBE. On average rev-vdW-DF2 put the 7 from the gas 0.56 eV (77%) too low, the 5 splittings on the surface 0.29 eV (31%) too low and the 3 recombinations 0.28 eV (22%) too high. In rev-vdW-DF2, 29 differences between them of over 0.2 eV (0.87 on average) were 58% off, and 86% had the right sign. So rev-vdW-DF2 missed our pass mark (0.2 eV and 25%, with differences under 50% off and 85% right in sign). RPBE met it. Trends between faces are barely tested. No measured case had a halogen, a precursor or a large ligand, or was on Mo or a silicide.", "In all 26 whole reactions that were checked against tabulated enthalpies (of metal halides, carbonyls and RuO₄), all four methods put the way from the gaseous precursor to the film too far uphill, by a mean 1.6 to 1.9 eV a molecule (47% to 57% of the mean size). Their spread doesn't show this error, and how it's shared among the steps is unknown.", "A random 162 steps were searched again on PET-MAD alone, about three times as hard and from another seed. In rev-vdW-DF2 its top was over 0.1 eV lower (about 14% of a typical barrier) in 24, and that much higher in 11. Only 10 of the lower ones were converged saddles that lead to the products, and those were at most 0.5 eV lower.", "As a test of the program alone, VASP made r²SCAN+rVV10 single points on the same structures for 1099 steps of smaller fragments without spin. Its barriers differed from our DFT code's by a mean 0.004 eV (0.6% of their mean size), and by at most 0.03."], "outcome": "The top is a saddle that was converged on DFT's forces, with a negative curvature along its mode. DFT relaxations from its two sides gave the structures before and after it. Those could stop at 0.05 eV/Å, so either may be a shelf and no true minimum.", "top_above_the_reactants_eV": {"rev-vdW-DF2": 0.58, "r²SCAN+rVV10": 0.65, "optB88-vdW": 0.54, "RPBE": 1.3, "range": "0.76 eV, 99% of their mean size (0.11 eV without RPBE)"}, "reaction_energy_eV": {"rev-vdW-DF2": -0.41, "r²SCAN+rVV10": -0.39, "optB88-vdW": -0.4, "RPBE": -0.06, "range": "0.35 eV, 111% of their mean size (0.02 eV without RPBE)", "signs": "agree"}, "rates": {"about": "By transition-state theory, at kT/h over the highest in free energy of the top and the two sides, with no tunnelling, diffusion or count of equivalent paths. Where two fragments meet, a constant is per site, and is to be multiplied by both coverages. The adsorbate's atoms vibrate harmonically on a rigid slab, with imaginary modes and those under 50 cm⁻¹ raised to that, which understates the entropy of what is loosely bound.", "°C": [200, 300, 400], "forward": {"rev-vdW-DF2_zero_point_change_to_the_top_eV": 0.02, "rev-vdW-DF2_prefactor_over_the_top_at_300_°C_per_s": "1.1e+11", "log10_rate_constant_per_s": {"rev-vdW-DF2": [4.7, 5.8, 6.5], "r²SCAN+rVV10": [4.0, 5.2, 6.0], "optB88-vdW": [5.1, 6.1, 6.8], "RPBE": [-3.0, -0.6, 1.1], "range": [8.1, 6.7, 5.7], "range_without_RPBE": [1.1, 0.9, 0.8]}}, "backward": {"rev-vdW-DF2_zero_point_change_to_the_top_eV": 0.01, "rev-vdW-DF2_prefactor_over_the_top_at_300_°C_per_s": "3.5e+11", "log10_rate_constant_per_s": {"rev-vdW-DF2": [0.9, 2.8, 4.1], "r²SCAN+rVV10": [0.5, 2.4, 3.7], "optB88-vdW": [1.4, 3.1, 4.4], "RPBE": [-3.0, -0.5, 1.3], "range": [4.4, 3.6, 3.1], "range_without_RPBE": [0.9, 0.7, 0.7]}}}, "in_rev-vdW-DF2": {"apart": {"Al(CH3CH(CH2)CH3)2*": "Al to 3 Al and 1 Zr; C to 1 Al", "ZrCp2Cl2*": "Cl to 1 Al (×2)", "Al(CH3CH(CH2)CH3)2Cl*": "Al to 3 Al and 1 Zr; C to 1 Al; Cl to 1 Al", "ZrCp2Cl*": "Zr to 1 Al; Cl to 1 Al"}, "along_the_path": {"before": {"eV_against_the_top_on_the_structures_mesh": -0.08, "parting_Zr28–Cl49_Å": 2.7, "forming_Al1–Cl49_Å": 3.29, "bonded": "Al to 2 Al and 1 Zr; C to 1 Al; Zr to 1 Al; Cl to 1 Al (×2)"}, "top": {"eV_against_the_top_on_the_structures_mesh": 0.0, "parting_Zr28–Cl49_Å": 3.12, "forming_Al1–Cl49_Å": 2.59, "bonded": "Al to 3 Al and 1 Zr; C to 1 Al; Zr to 1 Al; Cl to 1 Al (×2)"}, "after": {"eV_against_the_top_on_the_structures_mesh": -0.22, "parting_Zr28–Cl49_Å": 3.97, "forming_Al1–Cl49_Å": 2.37, "bonded": "Al to 3 Al and 1 Zr; C to 1 Al; Zr to 1 Al; Cl to 1 Al (×2)"}}, "at_the_top": {"bonds_to_the_slab_Å": {"Al1–Al(s)": [2.65, 3.11, 3.12], "Al1–Zr(s)": [2.99], "C15–Al(s)": [2.33], "Zr28–Al(s)": [3.16], "Cl49–Al(s)": [2.5], "Cl50–Al(s)": [2.43]}, "own_bonds_Å": {"Al1–C2": 2.03, "C2–C5": 1.54, "C5–C7": 1.53, "C5–C11": 1.53, "Al1–C15": 2.2, "C15–C18": 1.55, "C18–C20": 1.53, "C18–C24": 1.53, "Zr28–C29": 2.48, "Zr28–C31": 2.52, "C29–C31": 1.42, "Zr28–C33": 2.54, "C31–C33": 1.42, "Zr28–C35": 2.53, "C33–C35": 1.42, "Zr28–C37": 2.51, "C29–C37": 1.43, "C35–C37": 1.41, "Zr28–C39": 2.51, "Zr28–C41": 2.52, "C39–C41": 1.42, "Zr28–C43": 2.53, "C41–C43": 1.42, "Zr28–C45": 2.51, "C43–C45": 1.41, "Zr28–C47": 2.49, "C39–C47": 1.42, "C45–C47": 1.43, "Al1–Cl49": 2.59, "Zr28–Cl49": 3.12, "Zr28–Cl50": 2.6}, "bader_charge_e": -1.02, "bader_charges_e": {"Al1": 1.36, "C2": -0.64, "C5": 0.09, "C7": 0.02, "C11": 0.01, "C15": -0.81, "C18": 0.09, "C20": 0.02, "C24": 0.0, "Zr28": 1.79, "C29": -0.17, "C31": -0.14, "C33": -0.14, "C35": -0.14, "C37": -0.16, "C39": -0.14, "C41": -0.15, "C43": -0.14, "C45": -0.16, "C47": -0.17, "Cl49": -0.86, "Cl50": -0.78}, "work_function_eV": {"clean": 4.21, "with_it": 3.56}, "d_band_centre_of_the_bonded_atoms_when_clean_eV": 1.24, "largest_move_of_a_slab_atom_Å": 0.24, "wavenumbers_cm-1": "85i 36 46 48 53 61 67 70 73 75 77 84 94 103 105 111 120 135 139 150 153 165 170 184 185 212 218 244 251 258 263 267 272 274 285 296 299 316 346 348 362 367 392 470 491 532 552 590 597 599 600 650 781 789 790 797 799 800 802 816 828 830 831 833 879 890 896 898 902 903 917 938 942 944 998 1000 1002 1005 1011 1013 1021 1050 1053 1055 1060 1067 1124 1127 1144 1154 1168 1181 1193 1211 1244 1246 1292 1299 1309 1324 1335 1341 1354 1354 1358 1359 1363 1366 1367 1368 1420 1421 1426 1429 1432 1435 1435 1441 1447 1449 1451 1455 2778 2779 2870 2877 2918 2920 2922 2926 2931 2945 2958 2982 2983 2985 2987 2991 2993 2994 3077 3078 3099 3108 3136 3141 3143 3152 3159 3164", "structure_Å": "Al1 0.00 0.00 1.45; C2 0.17 1.41 2.90; H3 -0.87 1.62 3.24; H4 0.45 2.34 2.36; C5 1.11 1.31 4.11; H6 0.99 2.24 4.70; C7 0.75 0.15 5.04; H8 1.44 0.10 5.89; H9 -0.27 0.26 5.44; H10 0.78 -0.82 4.50; C11 2.57 1.25 3.66; H12 2.84 2.15 3.08; H13 3.26 1.19 4.52; H14 2.75 0.38 3.02; C15 -1.74 -1.17 2.12; H16 -2.41 -1.91 1.61; H17 -1.02 -1.88 2.60; C18 -2.59 -0.54 3.24; H19 -1.90 -0.05 3.95; C20 -3.33 -1.64 4.02; H21 -3.89 -1.22 4.87; H22 -4.04 -2.16 3.36; H23 -2.63 -2.39 4.42; C24 -3.58 0.52 2.76; H25 -4.10 1.00 3.61; H26 -4.37 0.05 2.14; H27 -3.09 1.31 2.17; Zr28 3.53 -4.16 3.04; C29 3.90 -2.07 4.32; H30 3.03 -1.52 4.67; C31 4.61 -3.07 5.04; H32 4.38 -3.41 6.04; C33 5.68 -3.51 4.23; H34 6.39 -4.30 4.48; C35 5.65 -2.78 3.02; H36 6.31 -2.92 2.16; C37 4.56 -1.88 3.07; H38 4.26 -1.20 2.28; C39 2.35 -5.17 5.01; H40 2.63 -4.88 6.02; C41 2.87 -6.26 4.27; H42 3.65 -6.94 4.59; C43 2.19 -6.30 3.02; H44 2.39 -7.00 2.21; C45 1.26 -5.24 2.98; H46 0.60 -5.00 2.14; C47 1.36 -4.52 4.21; H48 0.78 -3.65 4.49; Cl49 1.43 -2.06 2.12; Cl50 5.28 -5.88 2.19; Zr(s) 0.63 0.15 -1.47; Al(s) 0.52 2.68 -0.03; Al(s) 0.76 -2.51 -0.25; Al(s) -1.81 -1.01 -0.20; Al(s) 3.14 -4.00 -0.09; Al(s) 5.54 -5.50 -0.20"}}, "notes": ["ZrCp2Cl2* is taken as it lands from the gas, with no full bond from its Zr to the slab. A form with one may be much lower, and may be the one in which it lands on another face.", "Whatever has over nine atoms other than H is in a wider cell than the rest. Each energy is taken against its own cell's clean slab."], "run_times": ["a search for a fragment's poses with the learned potential PET-MAD (167 atoms): 1,489 s on 16 vCPUs (AMD EPYC).", "a search for a step's saddles with the learned potential PET-MAD (190 atoms): 4,167 s on 16 vCPUs (AMD EPYC).", "rev-vdW-DF2 search for a saddle and its ends in our DFT code, with the learned potential PET-MAD choosing the steps, 2 runs (190 atoms): 3,956 to 32,397 s each on 16 vCPUs (Intel Xeon).", "rev-vdW-DF2 relaxation of a slab in our DFT code (140 atoms): 65 s on 16 vCPUs (AMD EPYC).", "rev-vdW-DF2 single point on a slab in our DFT code, with a search for lower electronic states, 3 runs (140 to 190 atoms): 54 to 376 s each on 16 vCPUs (AMD EPYC).", "r²SCAN+rVV10 single point on a slab in our DFT code, with a search for lower electronic states, 2 runs (140 to 190 atoms): 318 to 339 s each on 16 vCPUs (Intel Xeon).", "optB88-vdW single point on a slab in our DFT code, with a search for lower electronic states, 2 runs (140 to 190 atoms): 87 to 142 s each on 16 vCPUs (Intel Xeon).", "RPBE single point on a slab in our DFT code, with a search for lower electronic states, 2 runs (140 to 190 atoms): 33 to 120 s each on 16 vCPUs (AMD EPYC, Intel Xeon).", "searches for saddles and their ends with a learned potential, and not DFT (190 atoms): 27 s on one shared H100.", "a run of our DFT code that needed more memory, 9 runs (190 atoms): 723 to 4,000 s each on 16 vCPUs (AMD EPYC, Intel Xeon).", "rev-vdW-DF2 force constants of an adsorbate by finite differences in our DFT code, 9 runs (190 atoms): 956 to 3,438 s each on 32 vCPUs (AMD EPYC, Intel Xeon)."]}